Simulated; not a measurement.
{"formula": "Sr2MoO4", "space_group": "Pbca", "property": "refractive index and optical absorption", "method": {"name": "r²SCAN+U by independent particles, moved to HSE06's gap, without excitons, local fields, phonons or spin–orbit coupling", "program": "dft", "known_error": "We have no test on magnets, and in our tests on 54 other crystals with direct gaps over 1.2 eV, it missed the refractive index measured below the gap by 3% on average."}, "notes": ["Those differ slightly, which adds to the error of any difference between the runs, and can by itself fail a check.", "In a magnet one shift for all transitions is crude, and those within an ion's own shell, which colour many such crystals, are missing.", "The onsets share the error of HSE06's gap. In our one test on a magnet of a 4d or 5d metal HSE06's gap was about 2 eV wider than the measured one, and in 44 magnetic insulators of 3d metals it missed by 0.7 eV on average.", "Coordinates of k are in the reciprocal axes of the conventional cell.", "The remaining notes are on the crystal's structure and ground state.", "The crystal's structure is within 0.1 Å of space group Cmce.", "The gap in r²SCAN+U may be too narrow, but a U on Mo or W can also open a gap in a crystal that is really a metal.", "r²SCAN+U can choose the wrong magnetic order, or give one to a crystal that really has none."], "caution": "Some of these results are doubtful; see the notes after them.", "values": {"refractive_index_at_long_wavelengths": 2.16, "electronic_permittivity": 4.68, "refractive_index_at_589_nm": 2.27, "refractive_index_at_589_nm_by_polarisation": {"along a": 2.29, "along b": 2.22, "along c": 2.3}, "birefringence_at_long_wavelengths": 0.016, "birefringence_at_589_nm": 0.086, "abbe_number": null, "onset_of_direct_absorption_at_1_per_μm_eV": 1.92, "onset_above_band_gap_eV": 0.73, "onset_of_direct_absorption_at_10_per_μm_eV": 2.76, "direct_absorption_at_589_nm_per_μm": 0.16, "efficiency_of_an_ideal_solar_cell_0.5_μm_thick_by_direct_absorption_percent": 7.0}, "structure": {"cell": {"a": 5.646, "b": 12.471, "c": 5.756}, "sites": [["Sr", "8c", -0.0004, 0.1442, 0.4887], ["Mo", "4a", 0, 0, 0], ["O", "8c", -0.0011, 0.6621, 0.4638], ["O", "8c", 0.2452, 0.5112, 0.7448]], "relaxed_in": "r²SCAN+U (U = 2.7 eV on Mo)", "starting_structure": "a calculated one from the Alexandria database"}, "ground_state": {"method": "r²SCAN+U", "program": "dft", "energy_above_hull_meV_per_atom": 0, "magnetic_order": "antiferromagnetic"}, "notes_on_the_results": {"notes": ["Every transition is moved up by 0.11 eV, which makes the least direct gap 1.45 eV, as in HSE06. The band gap in HSE06 is 1.18 eV, and without phonons nothing is absorbed between the two.", "The transition across r²SCAN+U's least direct gap, at a point near k = (0.47, 0.06, 0.47), is forbidden or nearly so: its Kane energy 2|p|²/m is under 0.01 eV. The first transition at that point whose mean Kane energy is 1 eV or more lies 2.70 eV higher.", "Direct absorption that is under 1 per μm, but can still matter in a thick piece, begins at the least direct gap of 1.45 eV.", "Some polarisation reaches 1 per μm at 1.90 eV, but from 2.04 to 2.61 eV none does, and only at 2.75 eV do they all. By axis, it is first reached at 1.91 eV along a, 1.90 eV along b and 2.66 eV along c. In between, the strongest absorption falls back to 0.10 per μm, at 2.48 eV.", "Up to 8 eV, the mean ε₂, smoothed, has peaks of 0.16 at 2.0 eV, 2.0 at 2.8 eV, 3.2 at 4.1 eV and 4.5 at 6.9 eV.", "Light of 589 nm lies above the direct gap, so the index there is the real part of a complex one, which we haven't tested and which can change fast with the wavelength. The mean index rises by 0.1600 from 656 to 486 nm, for an Abbe number of 8.0, which doesn't count, since the crystal absorbs at or near those wavelengths.", "Sunlight (AM1.5G) offers 40.9 mA/cm² above the band gap of 1.18 eV, of which a film 500 nm thick on a mirror, with no reflection at its front, absorbs 9.0 by direct transitions. With only the radiative loss of a perfect absorber with that gap, a film's efficiency would be 7.0%.", "A weaker band lies below the main absorption, and the onset at 1 per μm may be either's.", "HSE06 can hold up moments and open a false gap in a compound of a 4d or 5d metal that is really a metal, as many ruthenates and molybdates are.", "The remaining notes are on the crystal's structure and ground state.", "Against the structure on which the magnetic orders were first compared, the lowest one's relaxation strains the crystal by up to 1.9% and shifts atoms by up to 0.06 Å."]}, "run_times": {"this_property": ["HSE06 single point with band energies (28 atoms, 18 k-points, bands at 7 k-points, spin-polarised): 2.0 min on 16 vCPUs (AMD EPYC).", "PBEsol+U single point, 2 runs (28 atoms, 8 k-points, spin-polarised): 15 to 18 s each on 4 vCPUs (AMD EPYC).", "PBEsol+U search for the lowest filling of the orbitals (28 atoms, 8 k-points, spin-polarised, light settings): 3.0 min on 4 vCPUs (AMD EPYC).", "HSE06 single point with band energies (28 atoms, 18 k-points, bands at 7 k-points, spin-polarised): 9.4 min on 16 vCPUs (AMD EPYC).", "r²SCAN+U single point with independent-particle optics, 2 runs (28 atoms, 100 k-points, spin-polarised): 84 s (1 k-point for the optics, 97 empty bands) and 30 min (146 empty bands) on 16 vCPUs (AMD EPYC).", "Together these used 12 vCPU-hours."]}}